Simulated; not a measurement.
{"material": "Pd(111) on TiO₂(100) (rutile structure)", "family": "metal films on oxides and halides", "design": {"metal": "Pd(111)", "substrate": "TiO2(100)"}, "interface": "Pd(111) on TiO₂(100) (rutile structure)", "metal_structure": "fcc", "model": "A clean film on a clean face, at 0 K. It is strained to a common cell with at least six of its atoms to a layer, and never to a smaller one or a multiple of that, even where the two lattices match, so it usually meets the face at many different sites. The work of adhesion is the work to part them, or twice the metal's surface energy if that is less. The contact angle follows from it by the Young–Dupré equation.", "method": "r²SCAN+rVV10 with PAW, in the DFT code. The film was then moved to a slab of eight layers, relaxed beforehand in the face's smallest cell. The work to part, the DFT structure and the distances are on those eight layers, and the ceramic's surface energy is on four. Each material's crystal, the ceramic's surface energy, the metal's and an insulator's band edges were calculated once beforehand, and aren't among this design's timed runs. The crystals and edges are from the DFT code, and a surface energy whose method isn't given above is from the DFT code.", "check_against_measurements": {"summary": "The work of adhesion was compared with published wetting, mostly read at second hand (Harding 1970, Ogino 1973, Li 1992, Gladkikh 2015, and others). Nearly all is of liquid drops, whose works were divided by 0.78, the median ratio of the liquids' measured tensions to the calculated surface energies. On 46 pairs, changes were 0.73 J/m² off, against 0.84 for predicting none, but changes of substrate alone were no better than predicting none, and Fe, Co and Ni on silica came out about 1 J/m² too low. So the least change is supported only for a change of metal. A single contact angle, fitted to all pairs, does better, at 0.60. Pairs that reacted in the laboratory were left out, though some are allowed here, such as Ti on MgO. The angle was not scored, and the height and the barrier are unchecked. Three pairs that were found later, on Y₂O₃ and BaTiO₃, were missed by 0.4 to 0.6 J/m², and leave those figures nearly as they are. Only 16 of the listed crystals were compared, so the rest are unchecked, as are films of Sb, Bi and compounds.", "properties": {"work of adhesion": {"bar": "missed, with an error in a change of 0.73 J/m² where at most 0.45 was allowed, and 73% of signs right where 80% were needed", "least_change_taken_as_resolved": "0.8 J/m²"}}, "failed": {"a work of adhesion's change between two substrates": "an error in a change of 0.68 J/m², against a bar of 0.45 and 0.60 for predicting no change"}}, "warnings": ["There is no Hubbard U, and no spin unless the metal is a magnet, so electrons that pass to the oxide's cations are poorly described."], "caution": "Some of these results are doubtful; see the notes after them.", "work_of_adhesion_J_per_m2": 0.88, "work_to_part_J_per_m2": 0.88, "work_to_part_before_sides_relax_J_per_m2": null, "work_to_part_by_PET_MAD_J_per_m2": null, "given_back_as_sides_relax_J_per_m2": null, "contact_angle_degrees": 122, "metal_surface_energy_J_per_m2": 1.89, "ceramic_surface_energy_mean_of_both_faces_J_per_m2": 1.16, "first_layer_above_highest_ceramic_atom_angstrom": 1.84, "first_layer_to_nearest_ceramic_atom": {"Pd–O": {"least_angstrom": 2.09, "mean_angstrom": 2.48, "film_atoms": 10, "film_atoms_near_the_least": 6, "near_means_within_angstrom": 0.35}, "Pd–Ti": {"least_angstrom": 2.62, "mean_angstrom": 3.24, "film_atoms": 10, "film_atoms_near_the_least": 2, "near_means_within_angstrom": 0.35}}, "in_the_top_angstrom_of_a_cell_of_the_bare_face": "1 O and 1 Ti", "area_angstrom2": 67.6, "film_principal_strains": [0.0276, 0.0038], "angle_as_laid_between_film_shortest_in_plane_bond_and_face_shortest_repeat_degrees": 19.0, "k_mesh": [4, 3, 1], "electron_barrier_with_HSE06_edges_eV": null, "ceramic_HSE06_gap_on_its_mesh_eV": 3.39, "barrier_range_over_the_middle_atoms_eV": null, "barrier_definition": "The bulk's HSE06 conduction edge, lined up on the electrostatic potential at the slab's middle atoms, less the slab's r²SCAN+rVV10 Fermi level. The range is the span of those atoms' line-ups. That span is between single sites of a thin, relaxed slab, and isn't the mean's error. In 173 test designs the innermost atoms alone moved the mean by at most about 0.25 eV.", "bulk_HSE06_and_r2SCAN_edges_seconds_on_16_CPUs": 7, "structure_relaxed_by_PET_MAD": {"cell_angstrom": [[-4.583, -5.904, 0.0], [9.167, -2.952, 0.0], [0.0, 0.0, 28.487]], "elements": ["O", "O", "O", "O", "O", "Ti", "Ti", "Ti", "Ti", "Ti", "O", "O", "O", "O", "O", "O", "O", "O", "O", "O", "Ti", "Ti", "Ti", "Ti", "Ti", "O", "O", "O", "O", "O", "O", "O", "O", "O", "O", "Ti", "Ti", "Ti", "Ti", "Ti", "O", "O", "O", "O", "O", "O", "O", "O", "O", "O", "Ti", "Ti", "Ti", "Ti", "Ti", "O", "O", "O", "O", "O", "Pd", "Pd", "Pd", "Pd", "Pd", "Pd", "Pd", "Pd", "Pd", "Pd", "Pd", "Pd", "Pd", "Pd", "Pd", "Pd", "Pd", "Pd", "Pd", "Pd", "Pd", "Pd", "Pd", "Pd", "Pd", "Pd", "Pd", "Pd", "Pd", "Pd", "Pd", "Pd", "Pd", "Pd", "Pd", "Pd", "Pd", "Pd", "Pd", "Pd"], "positions_angstrom": [[1.616, -5.904, 5.5], [-2.968, -5.904, 5.5], [1.616, -2.952, 5.5], [6.199, -5.904, 5.5], [6.199, -2.952, 5.5], [2.113, -4.427, 6.474], [-2.47, -4.427, 6.474], [2.113, -1.476, 6.474], [6.697, -4.427, 6.474], [2.113, -7.379, 6.474], [3.302, -5.904, 7.274], [-1.281, -5.904, 7.274], [3.302, -2.952, 7.274], [-1.281, -2.952, 7.274], [7.886, -2.952, 7.274], [0.923, -4.428, 7.854], [5.506, -7.38, 7.854], [0.923, -1.476, 7.854], [5.506, -4.428, 7.854], [0.923, -7.38, 7.854], [4.449, -5.903, 8.718], [-0.134, -5.903, 8.718], [4.449, -2.951, 8.718], [-0.134, -2.951, 8.718], [9.032, -2.951, 8.718], [3.686, -4.428, 9.639], [-0.897, -4.428, 9.639], [3.686, -1.476, 9.639], [-0.897, -1.476, 9.639], [3.686, -7.38, 9.639], [1.397, -5.901, 10.221], [-3.184, -5.905, 10.221], [1.403, -2.95, 10.222], [5.973, -5.907, 10.216], [5.974, -2.949, 10.215], [2.215, -4.424, 11.077], [-2.382, -4.424, 11.073], [2.217, -1.474, 11.073], [6.777, -4.423, 11.07], [2.199, -7.374, 11.079], [3.284, -5.904, 11.945], [-1.293, -5.893, 11.938], [3.29, -2.95, 11.952], [-1.301, -2.948, 11.914], [7.865, -2.958, 11.918], [1.087, -4.421, 12.594], [5.662, -7.377, 12.604], [1.083, -1.468, 12.59], [5.652, -4.427, 12.596], [1.073, -7.382, 12.595], [4.483, -5.917, 13.319], [-0.101, -5.885, 13.312], [4.488, -2.95, 13.329], [-0.095, -2.938, 13.275], [9.056, -2.962, 13.296], [3.867, -4.437, 14.321], [-0.734, -4.387, 14.28], [3.853, -1.448, 14.289], [-0.756, -1.484, 14.274], [3.809, -7.41, 14.259], [1.034, -8.571, 16.318], [1.877, -5.94, 16.323], [-1.806, -9.217, 16.33], [3.76, -7.917, 16.328], [0.128, -11.171, 16.276], [5.57, -10.081, 16.308], [6.475, -7.433, 16.24], [2.851, -10.645, 16.244], [8.304, -9.551, 16.333], [4.638, -12.778, 16.298], [-0.216, -9.618, 18.559], [0.698, -6.982, 18.56], [-3.007, -10.23, 18.532], [2.557, -9.034, 18.523], [3.455, -6.355, 18.556], [4.344, -11.137, 18.536], [5.275, -8.444, 18.525], [1.616, -11.678, 18.459], [7.078, -10.544, 18.544], [7.994, -7.903, 18.524], [-1.434, -10.692, 20.741], [-0.518, -8.036, 20.741], [0.399, -5.379, 20.741], [1.316, -10.102, 20.741], [2.232, -7.445, 20.741], [3.149, -12.168, 20.741], [4.066, -9.512, 20.741], [4.982, -6.855, 20.741], [5.899, -11.578, 20.741], [6.816, -8.921, 20.741], [1.01, -8.528, 22.987], [1.927, -5.871, 22.987], [-1.74, -9.118, 22.987], [3.76, -7.937, 22.987], [0.093, -11.184, 22.987], [5.593, -10.003, 22.987], [6.51, -7.347, 22.987], [2.843, -10.594, 22.987], [8.343, -9.413, 22.987], [4.677, -12.66, 22.987]]}, "structure_relaxed_by_DFT": {"cell_angstrom": [[-4.583, -5.904, 0.0], [9.167, -2.952, 0.0], [0.0, 0.0, 37.56]], "elements": ["O", "O", "O", "O", "O", "Ti", "Ti", "Ti", "Ti", "Ti", "O", "O", "O", "O", "O", "O", "O", "O", "O", "O", "Ti", "Ti", "Ti", "Ti", "Ti", "O", "O", "O", "O", "O", "O", "O", "O", "O", "O", "Ti", "Ti", "Ti", "Ti", "Ti", "O", "O", "O", "O", "O", "O", "O", "O", "O", "O", "Ti", "Ti", "Ti", "Ti", "Ti", "O", "O", "O", "O", "O", "O", "O", "O", "O", "O", "Ti", "Ti", "Ti", "Ti", "Ti", "O", "O", "O", "O", "O", "O", "O", "O", "O", "O", "Ti", "Ti", "Ti", "Ti", "Ti", "O", "O", "O", "O", "O", "O", "O", "O", "O", "O", "Ti", "Ti", "Ti", "Ti", "Ti", "O", "O", "O", "O", "O", "O", "O", "O", "O", "O", "Ti", "Ti", "Ti", "Ti", "Ti", "O", "O", "O", "O", "O", "Pd", "Pd", "Pd", "Pd", "Pd", "Pd", "Pd", "Pd", "Pd", "Pd", "Pd", "Pd", "Pd", "Pd", "Pd", "Pd", "Pd", "Pd", "Pd", "Pd", "Pd", "Pd", "Pd", "Pd", "Pd", "Pd", "Pd", "Pd", "Pd", "Pd", "Pd", "Pd", "Pd", "Pd", "Pd", "Pd", "Pd", "Pd", "Pd", "Pd"], "positions_angstrom": [[2.03, -5.842, 5.591], [-2.552, -5.842, 5.592], [2.031, -2.89, 5.591], [-2.553, -2.89, 5.592], [-2.554, 0.062, 5.592], [2.534, -4.366, 6.563], [-2.049, -4.366, 6.564], [2.534, -1.414, 6.563], [-2.05, -1.414, 6.563], [-2.05, 1.538, 6.562], [3.73, -5.842, 7.347], [-0.853, -5.842, 7.349], [3.73, -2.89, 7.348], [-0.853, -2.89, 7.348], [-0.854, 0.062, 7.347], [1.294, -4.367, 17.136], [-3.298, -4.365, 17.143], [1.286, -1.413, 17.138], [-3.292, -1.418, 17.137], [-3.287, 1.539, 17.135], [4.875, -5.848, 17.988], [0.338, -5.838, 17.992], [4.9, -2.894, 17.963], [0.331, -2.88, 18.012], [0.3, 0.057, 18.031], [4.049, -4.366, 18.889], [-0.537, -4.358, 18.887], [4.059, -1.415, 18.883], [-0.545, -1.419, 18.896], [-0.553, 1.534, 18.897], [1.737, -5.841, 19.48], [-2.831, -5.846, 19.454], [1.772, -2.893, 19.459], [-2.853, -2.887, 19.472], [-2.855, 0.061, 19.48], [2.667, -4.332, 20.351], [-1.987, -4.388, 20.268], [2.69, -1.451, 20.335], [-2.026, -1.414, 20.352], [-2.034, 1.552, 20.332], [3.66, -5.861, 21.148], [-0.902, -5.816, 21.125], [3.666, -2.896, 21.192], [-0.935, -2.873, 21.154], [-0.941, 0.043, 21.155], [1.464, -4.356, 21.828], [-3.122, -4.38, 21.824], [1.457, -1.407, 21.778], [-3.146, -1.416, 21.876], [-3.143, 1.533, 21.881], [4.855, -5.874, 22.539], [0.271, -5.828, 22.54], [4.915, -2.885, 22.751], [0.309, -2.884, 22.477], [0.306, 0.057, 22.481], [4.081, -4.433, 23.463], [-0.428, -4.321, 23.434], [4.003, -1.35, 23.392], [-0.283, -1.42, 23.542], [-0.448, 1.486, 23.424], [1.279, -4.366, 12.535], [-3.301, -4.366, 12.533], [1.281, -1.414, 12.534], [-3.302, -1.414, 12.534], [-3.304, 1.537, 12.535], [4.912, -5.84, 13.413], [0.307, -5.841, 13.413], [4.902, -2.887, 13.413], [0.309, -2.894, 13.41], [0.325, 0.059, 13.404], [4.049, -4.367, 14.312], [-0.535, -4.366, 14.313], [4.048, -1.415, 14.313], [-0.533, -1.413, 14.312], [-0.532, 1.538, 14.311], [1.757, -5.843, 14.829], [-2.826, -5.84, 14.835], [1.756, -2.888, 14.832], [-2.825, -2.891, 14.834], [-2.825, 0.06, 14.832], [2.605, -4.367, 15.703], [-1.973, -4.363, 15.745], [2.606, -1.404, 15.725], [-1.954, -1.419, 15.727], [-1.956, 1.527, 15.706], [3.573, -5.841, 16.601], [-1.008, -5.842, 16.608], [3.575, -2.89, 16.601], [-1.004, -2.891, 16.607], [-1.01, 0.062, 16.606], [1.344, -4.366, 7.949], [-3.24, -4.366, 7.949], [1.343, -1.414, 7.949], [-3.24, -1.414, 7.949], [-3.24, 1.538, 7.949], [4.871, -5.842, 8.803], [0.291, -5.843, 8.803], [4.872, -2.891, 8.804], [0.291, -2.89, 8.802], [0.288, 0.063, 8.803], [4.058, -4.366, 9.695], [-0.525, -4.366, 9.695], [4.058, -1.414, 9.695], [-0.526, -1.414, 9.694], [-0.526, 1.538, 9.694], [1.776, -5.842, 10.24], [-2.808, -5.842, 10.238], [1.775, -2.891, 10.24], [-2.808, -2.89, 10.238], [-2.808, 0.062, 10.24], [2.6, -4.368, 11.143], [-1.982, -4.367, 11.131], [2.6, -1.418, 11.135], [-1.984, -1.412, 11.133], [-1.983, 1.541, 11.142], [3.581, -5.842, 12.015], [-1.004, -5.842, 12.012], [3.58, -2.89, 12.014], [-1.004, -2.89, 12.012], [-1.002, 0.062, 12.013], [1.041, -8.608, 25.271], [1.87, -5.956, 25.389], [-1.807, -9.23, 25.412], [3.714, -7.942, 25.418], [0.105, -11.189, 25.386], [5.574, -10.098, 25.362], [6.476, -7.447, 25.405], [2.811, -10.693, 25.343], [8.318, -9.571, 25.391], [4.64, -12.792, 25.434], [-0.21, -9.613, 27.62], [0.701, -7.006, 27.618], [-2.985, -10.242, 27.629], [2.545, -9.041, 27.582], [3.461, -6.37, 27.633], [4.347, -11.139, 27.619], [5.271, -8.468, 27.624], [1.612, -11.693, 27.581], [7.072, -10.534, 27.597], [8.017, -7.917, 27.621], [-1.418, -10.698, 29.812], [-0.501, -8.042, 29.812], [0.415, -5.385, 29.812], [1.332, -10.108, 29.812], [2.249, -7.452, 29.812], [3.165, -12.174, 29.812], [4.082, -9.518, 29.812], [4.999, -6.861, 29.812], [5.915, -11.584, 29.812], [6.832, -8.927, 29.812], [1.026, -8.534, 32.058], [1.943, -5.877, 32.058], [-1.724, -9.124, 32.058], [3.776, -7.943, 32.058], [0.11, -11.19, 32.058], [5.61, -10.01, 32.058], [6.526, -7.353, 32.058], [2.86, -10.6, 32.058], [8.36, -9.419, 32.058], [4.693, -12.666, 32.058]]}, "notes_on_the_results": {"warnings": ["The energies of rutile's (100) slabs converge slowly with their thickness, and no thicker one was tried under this film."], "why_null": "work_to_part_before_sides_relax_J_per_m2, work_to_part_by_PET_MAD_J_per_m2 and given_back_as_sides_relax_J_per_m2 weren't calculated for the slabs that give the work to part. Values of electron_barrier_with_HSE06_edges_eV and barrier_range_over_the_middle_atoms_eV that aren't known to be sound are left out."}, "run_times": ["search of a film's placings with PET-MAD (100 atoms): 63 s on 16 vCPUs (AMD EPYC).", "r²SCAN+rVV10 relaxation of a slab, 5 runs (40 to 100 atoms): 26 to 411 s each on 16 vCPUs (AMD EPYC, Intel Xeon).", "r²SCAN+rVV10 relaxation of a joined cell (160 atoms): 1,329 s on 16 vCPUs (AMD EPYC).", "r²SCAN+rVV10 relaxation of a bare slab, 2 runs (120 atoms): 190 to 228 s each on 16 vCPUs (AMD EPYC, Intel Xeon).", "r²SCAN+rVV10 relaxation of a bare film in the DFT code, 2 runs (40 atoms): 84 to 182 s each on 16 vCPUs (Intel Xeon)."]}